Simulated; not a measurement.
{"formula": "CrO2F2", "space_group": "P2_1/c", "property": "Raman spectrum", "method": {"name": "harmonic modes at Γ, from force constants by displacements in r²SCAN+rVV10, and Born charges and Raman tensors by perturbation theory in r²SCAN, with Placzek's formula for a powder's areas at 532 nm and 300 K, off resonance", "program": "The DFT code, with our own scripts for the modes, their symmetries and their areas", "known_error": "In our tests on 40 insulators, half of 110 measured Raman lines were met within 1.4%, and nine in ten within 7%; the line of largest area was the one that is measured strongest in 8 of 10 crystals (whose spectra we took from memory), and no efficiency was set against a measured one."}, "notes": ["Strongest means of largest area. Widths aren't calculated, and a narrow line may stand taller.", "Only a few kinds of bond are examined in naming a mode's motion, so it may also stretch others.", "The remaining notes are on the crystal's structure and ground state.", "In a chromate or an alkali metal's vanadate, the gap in r²SCAN+rVV10 can be too wide, as four were by 15 to 23% in our tests."], "caution": "Some of these results are doubtful; see the notes after them.", "values": {"lines_allowed_by_symmetry": 30, "strongest_line_cm-1": 1091, "strongest_line_percent_of_area": 27, "strongest_line_efficiency_1e-9_per_cm_per_sr": 370, "total_efficiency_1e-9_per_cm_per_sr": 1300, "lines": [{"frequency_cm-1": 54, "symmetry": "Ag", "area_percent_of_strongest": 8, "kinetic_energy_and_motion": "O 49%, Cr 29%, F 22%; shifts CrO₂ groups"}, {"frequency_cm-1": 73, "symmetry": "Bg", "area_percent_of_strongest": 11, "kinetic_energy_and_motion": "O 43%, F 32%, Cr 25%; shifts CrO₂ groups"}, {"frequency_cm-1": 86, "symmetry": "Bg", "area_percent_of_strongest": 6, "kinetic_energy_and_motion": "Cr 52%, O 33%, F 16%; shifts CrO₂ groups"}, {"frequency_cm-1": 97, "symmetry": "Ag", "area_percent_of_strongest": 10, "kinetic_energy_and_motion": "F 56%, O 36%"}, {"frequency_cm-1": 105, "symmetry": "Ag", "area_percent_of_strongest": 11, "kinetic_energy_and_motion": "F 38%, O 38%, Cr 24%"}, {"frequency_cm-1": 133, "symmetry": "Ag", "area_percent_of_strongest": 17, "kinetic_energy_and_motion": "Cr 37%, O 37%, F 26%; shifts CrO₂ groups"}, {"frequency_cm-1": 135, "symmetry": "Bg", "area_percent_of_strongest": 2, "kinetic_energy_and_motion": "O 63%, F 19%, Cr 18%"}, {"frequency_cm-1": 160, "symmetry": "Bg", "area_percent_of_strongest": 6, "kinetic_energy_and_motion": "O 48%, F 28%, Cr 25%"}, {"frequency_cm-1": 176, "symmetry": "Bg", "area_percent_of_strongest": 6, "kinetic_energy_and_motion": "F 49%, O 43%"}, {"frequency_cm-1": 182, "symmetry": "Ag", "area_percent_of_strongest": 7, "kinetic_energy_and_motion": "O 55%, Cr 26%, F 19%"}, {"frequency_cm-1": 236, "symmetry": "Ag", "area_percent_of_strongest": 3, "kinetic_energy_and_motion": "F 58%, O 27%, Cr 15%"}, {"frequency_cm-1": 236, "symmetry": "Bg", "area_percent_of_strongest": "<1", "kinetic_energy_and_motion": "F 70%, Cr 24%"}, {"frequency_cm-1": 249, "symmetry": "Ag", "area_percent_of_strongest": 5, "kinetic_energy_and_motion": "F 68%, Cr 18%"}, {"frequency_cm-1": 260, "symmetry": "Bg", "area_percent_of_strongest": 6, "kinetic_energy_and_motion": "O 52%, F 40%"}, {"frequency_cm-1": 294, "symmetry": "Ag", "area_percent_of_strongest": 24, "kinetic_energy_and_motion": "O 51%, F 47%"}, {"frequency_cm-1": 350, "symmetry": "Bg", "area_percent_of_strongest": 9, "kinetic_energy_and_motion": "F 69%, O 24%"}, {"frequency_cm-1": 357, "symmetry": "Ag", "area_percent_of_strongest": 13, "kinetic_energy_and_motion": "O 48%, Cr 30%, F 22%; turns CrO₂ groups"}, {"frequency_cm-1": 363, "symmetry": "Bg", "area_percent_of_strongest": 2, "kinetic_energy_and_motion": "O 48%, F 34%, Cr 19%; turns CrO₂ groups"}, {"frequency_cm-1": 408, "symmetry": "Ag", "area_percent_of_strongest": 16, "kinetic_energy_and_motion": "F 83%, O 15%"}, {"frequency_cm-1": 412, "symmetry": "Bg", "area_percent_of_strongest": "<1", "kinetic_energy_and_motion": "F 84%"}, {"frequency_cm-1": 450, "symmetry": "Ag", "area_percent_of_strongest": 8, "kinetic_energy_and_motion": "O 68%, F 22%; bends CrO₂ groups"}, {"frequency_cm-1": 468, "symmetry": "Bg", "area_percent_of_strongest": 7, "kinetic_energy_and_motion": "O 71%, F 15%; bends CrO₂ groups"}, {"frequency_cm-1": 584, "symmetry": "Ag", "area_percent_of_strongest": 29, "kinetic_energy_and_motion": "F 73%, Cr 17%; stretches Cr–F"}, {"frequency_cm-1": 591, "symmetry": "Bg", "area_percent_of_strongest": 3, "kinetic_energy_and_motion": "F 77%, Cr 17%; stretches Cr–F"}, {"frequency_cm-1": 649, "symmetry": "Ag", "area_percent_of_strongest": 13, "kinetic_energy_and_motion": "F 65%, Cr 33%; stretches Cr–F"}, {"frequency_cm-1": 698, "symmetry": "Bg", "area_percent_of_strongest": 4, "kinetic_energy_and_motion": "F 67%, Cr 33%; stretches Cr–F"}, {"frequency_cm-1": 1069, "symmetry": "Ag", "area_percent_of_strongest": 23, "kinetic_energy_and_motion": "O 72%, Cr 28%; stretches Cr–O antisymmetrically"}, {"frequency_cm-1": 1072, "symmetry": "Bg", "area_percent_of_strongest": 12, "kinetic_energy_and_motion": "O 73%, Cr 27%; stretches Cr–O"}, {"frequency_cm-1": 1088, "symmetry": "Bg", "area_percent_of_strongest": 5, "kinetic_energy_and_motion": "O 78%, Cr 22%; stretches Cr–O"}, {"frequency_cm-1": 1091, "symmetry": "Ag", "area_percent_of_strongest": 100, "kinetic_energy_and_motion": "O 79%, Cr 21%; stretches Cr–O symmetrically"}], "optical_modes_by_where_symmetry_allows_them": {"Raman": "15Ag + 15Bg", "infrared": "14Au + 13Bu"}, "mean_electronic_permittivity": 3.03}, "structure": {"cell": {"a": 5.717, "b": 4.853, "c": 8.823, "beta": 93.06}, "sites": [["Cr", "4e", 0.1924, 0.0574, 0.3749], ["O", "4e", 0.305, 0.1755, 0.9409], ["O", "4e", 0.3969, 0.6126, 0.8134], ["F", "4e", 0.0457, 0.1759, 0.2056], ["F", "4e", 0.1527, 0.6398, 0.0474]], "relaxed_in": "r²SCAN+rVV10", "starting_structure": "a measured one from the Crystallography Open Database"}, "ground_state": {"method": "r²SCAN+rVV10", "program": "dft", "energy_above_hull_meV_per_atom": 115, "magnetic_order": "none"}, "notes_on_the_results": {"notes": ["In the vibration at 1091 cm⁻¹, with the largest move of an atom taken as 0.1 Å, the first-order changes of length include +0.08 to +0.13 Å for Cr–O (1.55 Å long).", "For the three strongest lines, the sites with at least 15% of the kinetic energy are: O1 (56%), O2 (23%) and Cr (21%) in the Ag line at 1091 cm⁻¹; F2 (63%) and Cr (17%) in the Ag line at 584 cm⁻¹; F1 (44%), O2 (32%) and O1 (20%) in the Ag line at 294 cm⁻¹. An element's sites are numbered in the structure's order.", "With a least direct gap of only 2.87 eV in r²SCAN+rVV10, the Raman strengths are rough, and in our test a gap of 1.2 eV gave ZnO the wrong strongest line. They grow fast as a gap narrows, so any error in the gap shows in them, and a laser of 2.33 eV that is near the real gap, or above it, gives other strengths, by resonance.", "A separate calculation of its harmonic spectrum, by frozen waves, found no imaginary mode at its own wavevectors.", "The remaining notes are on the crystal's structure and ground state.", "Started from a learned potential's guess instead, DFT relaxes the crystal into another form, with space group P2_1/c and 13.88 Å³ per atom, which is 10 meV per atom lower, and which the energy above the hull doesn't count."]}, "run_times": {"this_property": ["r²SCAN+rVV10 finite-difference Γ-point phonons with their ground state (20 atoms, 64 k-points): 2.2 min on 16 vCPUs (AMD EPYC).", "r²SCAN DFPT permittivity and Born charges with their ground state (20 atoms, 64 k-points, further k-points of its own for the field's response): 16 s on 16 vCPUs (AMD EPYC).", "r²SCAN DFPT Raman tensors and χ⁽²⁾ with their ground state (20 atoms, 60 k-points, further k-points of its own for the field's response): 56 s on 16 vCPUs (AMD EPYC).", "Together these used 54 vCPU-minutes."]}}